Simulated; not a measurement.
{"formula": "LuBi3O6", "space_group": "R-3", "property": "surface energy and band edges", "of": {"face": "(1 1 -2 0)", "termination": "Bi, with O at 0.59 Å beneath it as cut"}, "method": {"name": "r²SCAN on a slab", "program": "dft"}, "notes": ["The slab is bare and stoichiometric. A learned potential (PET-OMat) chose its cut and starting positions, from which r²SCAN relaxed it.", "The values leave out spin–orbit coupling.", "The remaining notes are on the crystal's structure and ground state.", "With spin–orbit coupling a gap in r²SCAN is usually too narrow, so it needn't be nearer the real one than the gap without."], "caution": "Some of these results are doubtful; see the notes after them.", "values": {"surface_energy_J_per_m2": null, "ionisation_energy_eV": null, "electron_affinity_eV": null}, "structure": {"cell": {"a": 10.336, "c": 10.951}, "sites": [["Lu", "3a", 0, 0, 0], ["Lu", "3b", 0, 0, 0.5], ["Bi", "18f", 0.0494, 0.257, 0.2058], ["O", "18f", 0.021, 0.1737, 0.869], ["O", "18f", 0.0526, 0.202, 0.3921]], "relaxed_in": "r²SCAN", "starting_structure": "a calculated one from the Materials Project", "slab": {"atoms": 60, "thickness_A": 15.5, "surface_cell": {"a": 7.0, "b": 9.43, "gamma": 97.8}}}, "ground_state": {"method": "r²SCAN", "program": "dft", "energy_above_hull_meV_per_atom": 67, "magnetic_order": "none"}, "notes_on_the_results": {"notes": ["More than 3.5 Å below the face, neighbouring atoms move 0.7 Å against each other as the slab relaxes, so it may no longer be a piece of this crystal. So its figures are unreliable, and none is given as a value.", "The cut breaks 6.1 Bi–O (2.40 Å) bonds per nm², besides 12.2 Bi–O (2.71 to 2.88 Å) contacts, for the two new faces together.", "The remaining notes are on the crystal's structure and ground state.", "Without spin–orbit coupling, a wide gap in r²SCAN of an oxide of Bi is typically within about 10% of the measured edge of absorption."], "on_the_method": {"known_error": "None applies, since it gives no value."}}, "run_times": {"this_property": ["The learned potential PET-OMat, first guess at the structure, which DFT may not use (20 atoms): 9 s on 4 vCPUs (AMD EPYC).", "The learned potential PET-OMat, screening and relaxations of candidate slabs, 4 runs (at most 128 atoms): from 3.4 min (1 face) to 9.3 min (14 faces) on 16 vCPUs (AMD EPYC), summing to 20 min.", "r²SCAN relaxation in a fixed cell, 5 runs (cell with vacuum): from 53 s (60 atoms, 6 k-points, 11 steps) to 5.2 min (160 atoms, 3 k-points, 16 steps) on 16 vCPUs (AMD EPYC), summing to 12 min.", "r²SCAN single point, 12 runs: from 11 s (20 atoms, 52 k-points) to 3.7 min (60 atoms, 64 k-points, cell with vacuum) on 16 vCPUs (AMD EPYC), summing to 17 min.", "r²SCAN single point, 3 runs (20 atoms): from 15 s to 19 s (both of those: 36 k-points) on 4 vCPUs (AMD EPYC), summing to 52 s.", "r²SCAN single point with band energies, 2 runs (cell with vacuum): 3.2 min (160 atoms, 3 k-points, bands at 11 k-points) and 6.0 min (180 atoms, 4 k-points, bands at 14 k-points) on 16 vCPUs (AMD EPYC).", "r²SCAN single point with band energies, 2 runs (20 atoms, bands at 1 k-point): 10 s (54 k-points) and 10 s (3×3×3 k-mesh) on 4 vCPUs.", "HSE06 single point with band energies (20 atoms, 54 k-points, bands at 1 k-point): 31 s on 16 vCPUs (AMD EPYC).", "HSE06 single point (100 atoms, 2 k-points, cell with vacuum): 3.3 min on 16 vCPUs (AMD EPYC).", "Together these used 17 vCPU-hours.", "These runs were for 5 cuts of its faces together."]}}